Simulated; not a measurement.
{"formula": "NaMg3Al6Si6O18(BO3)3(OH)4", "space_group": "R3m", "property": "phonon spectrum", "method": {"name": "harmonic phonons by finite displacements in r²SCAN", "program": "The DFT code for the forces and phonopy 4.13 for the interpolation, with our own scripts for the force constants and sums", "known_error": "In our tests of r²SCAN on insulators without moments, the highest optical frequency at Γ, without any longitudinal shift, was typically 1.3% from the measured one (91 crystals) and the entropy at 298 K 1.2% (62), with nine in ten within about 6 and 4%, but one soft polar mode was 30% too low."}, "notes": ["The force constants are from frozen waves at 4 distinct wavevectors, on a superlattice that is at least 14 Å across.", "The LO–TO splitting is from Born charges and ε∞ found by perturbation theory with r²SCAN.", "The sums over the modes are given whether or not the crystal survives to each temperature, and leave out anharmonicity and thermal expansion.", "An instability between the calculated wavevectors could be missed, as could a weak one to a uniform strain.", "The Debye temperature is that of a Debye spectrum with the same mean frequency, and can lie far from the usual one, which rests on the sound waves.", "The dispersion's lines are in the reciprocal axes of the conventional cell, and run from Γ up to the wave that doubles the primitive cell. A point with * is interpolated, which is least sure for the lowest branches, and can make a real mode imaginary. At ζ = 0 the longitudinal modes have their shift for that direction. Only the lowest and the highest modes are listed, and … stands for the rest.", "Wavevectors q are in the reciprocal axes of the conventional cell. After ≡ comes the shortest equivalent one.", "The remaining notes are on the crystal's structure and ground state.", "The gap in r²SCAN is typically 20 to 30% too narrow, by our tests."], "values": {"has_imaginary_modes": false, "highest_frequency_cm-1": 3953, "optical_frequencies_at_gamma_cm-1": [109, 109, 133, 133, 143, 145, 162, 170, 170, 170, 196, 196, 208, 208, 211, 227, 227, 230, 230, 233, 233, 247, 249, 249, 249, 275, 275, 278, 283, 283, 286, 291, 291, 299, 299, 299, 308, 308, 314, 319, 329, 329, 334, 334, 338, 342, 347, 347, 353, 354, 354, 366, 366, 374, 376, 379, 379, 393, 393, 398, 401, 402, 402, 402, 406, 406, 412, 424, 424, 428, 428, 433, 440, 448, 448, 455, 457, 457, 457, 466, 466, 471, 476, 488, 488, 490, 495, 495, 506, 507, 507, 510, 510, 526, 532, 532, 545, 558, 558, 583, 583, 600, 600, 622, 623, 623, 629, 648, 648, 650, 679, 685, 685, 689, 704, 708, 708, 719, 719, 737, 737, 758, 761, 761, 777, 948, 948, 957, 962, 964, 976, 976, 977, 992, 992, 1003, 1003, 1028, 1029, 1029, 1042, 1043, 1043, 1054, 1054, 1055, 1100, 1103, 1103, 1253, 1253, 1300, 1360, 1360, 1412, 3742, 3743, 3743, 3952], "frequencies_at_zone_boundary_cm-1": {"q = (0, 1/2, 1) ≡ (1/2, 1/2, 0)": [74, 97, 99, 105, 112, 123, 144, 162, 163, 168, 168, 179, 184, 184, 189, 191, 193, 203, 214, 219, 221, 222, 230, 238, 238, 246, 253, 254, 260, 260, 273, 273, 278, 282, 285, 294, 295, 296, 304, 312, 314, 316, 319, 321, 325, 332, 334, 338, 343, 346, 350, 354, 364, 367, 370, 371, 376, 377, 378, 387, 387, 394, 395, 396, 400, 403, 408, 412, 417, 418, 422, 426, 433, 437, 437, 445, 446, 449, 451, 456, 458, 462, 463, 477, 480, 480, 484, 485, 487, 495, 495, 496, 503, 508, 516, 525, 529, 536, 552, 556, 562, 568, 579, 590, 594, 605, 614, 627, 636, 642, 647, 651, 658, 674, 681, 694, 702, 705, 706, 711, 712, 724, 736, 745, 758, 759, 762, 777, 938, 957, 962, 967, 969, 971, 981, 984, 990, 1003, 1008, 1011, 1027, 1031, 1033, 1045, 1047, 1050, 1056, 1059, 1063, 1098, 1111, 1112, 1251, 1279, 1294, 1369, 1380, 1422, 3742, 3742, 3743, 3952], "q = (1/2, 0, 1/2)": [105, 107, 122, 126, 132, 137, 139, 140, 152, 162, 168, 172, 185, 185, 191, 202, 206, 207, 215, 217, 219, 222, 227, 229, 230, 238, 242, 249, 258, 259, 263, 277, 279, 283, 285, 300, 300, 302, 303, 306, 317, 319, 319, 322, 325, 327, 333, 336, 338, 344, 346, 351, 358, 362, 367, 369, 372, 375, 380, 380, 386, 392, 396, 396, 402, 404, 410, 412, 415, 418, 425, 425, 431, 432, 446, 448, 449, 453, 454, 461, 463, 465, 468, 472, 474, 477, 479, 484, 487, 489, 490, 502, 506, 512, 516, 531, 533, 533, 545, 546, 553, 565, 570, 577, 612, 613, 619, 628, 637, 643, 644, 654, 654, 666, 676, 679, 696, 702, 711, 714, 716, 732, 741, 746, 759, 768, 769, 787, 940, 950, 957, 964, 969, 975, 987, 987, 990, 990, 996, 1016, 1022, 1024, 1029, 1046, 1046, 1046, 1054, 1068, 1093, 1103, 1108, 1111, 1262, 1267, 1276, 1362, 1365, 1410, 3743, 3743, 3744, 3952], "q = (0, 0, 3/2) ≡ (0, 1, 1/2)": [114, 114, 122, 134, 134, 149, 149, 149, 156, 164, 167, 167, 184, 184, 188, 191, 191, 212, 212, 212, 218, 218, 224, 224, 229, 238, 254, 254, 254, 259, 259, 275, 276, 282, 282, 291, 291, 305, 309, 309, 311, 318, 318, 321, 328, 328, 339, 339, 342, 342, 347, 352, 358, 363, 363, 371, 373, 373, 380, 380, 382, 387, 395, 395, 401, 404, 404, 415, 420, 428, 428, 428, 441, 441, 448, 448, 448, 456, 457, 457, 463, 463, 467, 471, 471, 476, 476, 484, 485, 489, 489, 507, 507, 514, 525, 527, 527, 543, 543, 544, 562, 562, 570, 587, 597, 597, 599, 633, 633, 642, 642, 644, 664, 664, 677, 688, 702, 702, 710, 719, 729, 729, 746, 746, 746, 764, 764, 792, 942, 942, 943, 968, 979, 980, 988, 988, 992, 992, 1012, 1012, 1021, 1029, 1029, 1039, 1039, 1040, 1070, 1074, 1074, 1092, 1117, 1117, 1246, 1280, 1280, 1365, 1365, 1413, 3743, 3743, 3743, 3953]}, "dispersion_cm-1": {"(ζ, 0, 0)": {"ζ = 0": [0, 0, 0, 109, 109, 133, 133, 143, 145, 162, 170, 170, 173, 196, 196, 208, 208, "…", 1412, 3742, 3743, 3743, 3952], "ζ = 3/4*": [74, 100, 103, 114, 124, 128, 138, 145, 145, 163, 168, 176, 178, 184, 191, "…", 1422, 3742, 3742, 3743, 3952], "ζ = 3/2": [74, 97, 99, 105, 112, 123, 144, 162, 163, 168, 169, 179, 184, 185, 189, "…", 1422, 3742, 3742, 3743, 3952]}, "(ζ, ζ, 0)": {"ζ = 0": [0, 0, 0, 109, 109, 133, 133, 143, 145, 162, 170, 170, 173, 196, 196, 208, 208, "…", 1412, 3742, 3743, 3743, 3952], "ζ = 1/3*": [58, 76, 107, 108, 118, 125, 137, 148, 152, 157, 164, 174, 180, 190, 195, "…", 1420, 3742, 3742, 3743, 3952], "ζ = 1/2": [74, 97, 99, 105, 112, 123, 144, 162, 163, 168, 169, 179, 184, 185, 189, "…", 1422, 3742, 3742, 3743, 3952]}, "(0, 0, ζ)": {"ζ = 0": [0, 0, 0, 109, 109, 133, 133, 143, 145, 162, 170, 170, 171, 196, 196, 208, 208, 211, 227, 228, 230, 230, 233, 233, "…", 1360, 1360, 1413, 3743, 3743, 3746, 3952], "ζ = 3/4*": [107, 107, 129, 129, 129, 140, 140, 141, 156, 156, 157, 163, 163, 192, 192, 195, 196, 206, 212, 212, 225, 227, 227, 239, "…", 1370, 1370, 1415, 3742, 3742, 3743, 3952], "ζ = 3/2": [114, 114, 122, 134, 134, 149, 149, 149, 156, 164, 167, 167, 184, 184, 188, 191, 191, 212, 212, 212, 218, 218, 224, 224, "…", 1365, 1365, 1413, 3743, 3743, 3743, 3953]}}, "density_of_states": {"bin_width_cm-1": 200, "percent_of_modes": [10, 30, 25, 14, 6, 9, 3, 1, 0, 0, 0, 0, 0, 0, 0, 0, 0, 0, 2, 1]}, "mean_frequency_cm-1": 619, "mean_frequency_by_element_cm-1": {"Na": 163, "Mg": 352, "Al": 417, "H": 1664, "Si": 609, "B": 918, "O": 537}, "debye_temperature_of_the_mean_frequency_K": 1188, "widest_gap_cm-1": 2319, "branch_groups": [{"branches": 128, "range_cm-1": [0, 797], "kinetic_energy_percent": {"O": 59, "Al": 14, "Si": 10}}, {"branches": 24, "range_cm-1": [936, 1120], "kinetic_energy_percent": {"O": 66, "Si": 20, "H": 11}}, {"branches": 3, "range_cm-1": [1246, 1300], "kinetic_energy_percent": {"B": 65, "O": 31}}, {"branches": 2, "range_cm-1": [1360, 1396], "kinetic_energy_percent": {"B": 71, "O": 28}}, {"branches": 1, "range_cm-1": [1409, 1423], "kinetic_energy_percent": {"B": 69, "O": 30}}, {"branches": 3, "range_cm-1": [3742, 3746], "kinetic_energy_percent": {"H": 94}}, {"branches": 1, "range_cm-1": [3952, 3953], "kinetic_energy_percent": {"H": 94}}], "zero_point_energy_meV_per_atom": 115.2, "vibrational_free_energy_meV_per_atom": {"50 K": 115, "100 K": 115, "200 K": 110, "298 K": 101, "600 K": 43, "1000 K": -83}, "vibrational_entropy_J_per_K_mol_atoms": {"50 K": 0.3, "100 K": 1.8, "200 K": 6.7, "298 K": 11.8, "600 K": 24.4, "1000 K": 35.6}, "isochoric_heat_capacity_J_per_K_mol_atoms": {"50 K": 0.9, "100 K": 4.0, "200 K": 10.6, "298 K": 14.9, "600 K": 20.7, "1000 K": 22.9}, "isochoric_specific_heat_at_298_K_J_per_g_K": 0.837, "mean_on_site_force_constant_N_per_m": {"Na": 44, "Mg": 204, "Al": 321, "H": 291, "Si": 781, "B": 645, "O": 381}, "rms_displacement_along_one_axis_at_298_K_Å": {"Na": 0.133, "Mg": 0.072, "Al": 0.061, "H": 0.175, "Si": 0.057, "B": 0.065, "O": 0.075}, "rms_displacement_along_one_axis_at_0_K_Å": {"Na": 0.072, "Mg": 0.049, "Al": 0.043, "H": 0.148, "Si": 0.039, "B": 0.05, "O": 0.053}, "rms_displacement_by_axis_at_298_K_Å": {"Na": {"c": 0.092, "perpendicular to c": 0.15}, "Mg": {"c": 0.082, "perpendicular to c": 0.066}, "Al": {"c": 0.062, "perpendicular to c": 0.061}, "H": {"c": 0.097, "perpendicular to c": 0.203}, "Si": {"c": 0.06, "perpendicular to c": 0.056}, "B": {"c": 0.074, "perpendicular to c": 0.06}, "O": {"c": 0.075, "perpendicular to c": 0.075}}}, "structure": {"cell": {"a": 15.968, "c": 7.185}, "sites": [["Na", "3a", 0, 0, 0.0007], ["Mg", "9b", 0.0632, 0.9368, 0.6303], ["Al", "18c", 0.0352, 0.405, 0.3109], ["H", "3a", 0, 0, 0.3476], ["H", "9b", 0.1346, 0.8654, 0.8797], ["Si", "18c", 0.0018, 0.1923, 0.259], ["B", "9b", 0.2233, 0.7767, 0.47], ["O", "3a", 0, 0, 0.4801], ["O", "9b", 0.0925, 0.9075, 0.1688], ["O", "9b", 0.1351, 0.8649, 0.7453], ["O", "9b", 0.2405, 0.7595, 0.8562], ["O", "9b", 0.2716, 0.7284, 0.4459], ["O", "18c", 0.0093, 0.1984, 0.4809], ["O", "18c", 0.0483, 0.3811, 0.8422], ["O", "18c", 0.1228, 0.3952, 0.4809]], "relaxed_in": "r²SCAN", "starting_structure": "a calculated one from the Materials Cloud three-dimensional crystals database, as copied in the data set Massive Atomic Diversity"}, "ground_state": {"method": "r²SCAN", "program": "dft", "energy_above_hull_meV_per_atom": 0, "magnetic_order": "none"}, "notes_on_the_results": {"notes": ["The optical frequencies at Γ are without the shift of the longitudinal modes, which takes none above the highest.", "The zone's boundary is listed only where a wave doubles the cell. The softest mode there has 46% of its kinetic energy on O, 16% on Al, 13% on Na and 14% on Si. H moves furthest."]}, "run_times": {"this_property": ["r²SCAN single point (54 atoms, 32 k-points): 59 s on 4 vCPUs (Intel Xeon).", "r²SCAN single point, 268 runs: from 10 s (54 atoms, 32 k-points) to 1.8 min (108 atoms, 16 k-points) on 16 vCPUs, summing to 3.6 h.", "r²SCAN DFPT permittivity and Born charges with their ground state (54 atoms, 28 k-points, further k-points of its own for the field's response): 43 s on 16 vCPUs (Intel Xeon).", "phonopy, phonon spectrum and thermal properties from given force constants (54 atoms): 54 s on 4 vCPUs (Intel Xeon).", "phonopy, phonon density of states from given force constants (54 atoms): 10 s on 4 vCPUs (AMD EPYC).", "phonopy, phonon dispersion from given force constants (54 atoms): 4 s on 4 vCPUs (Intel Xeon).", "Together these used 58 vCPU-hours."]}}